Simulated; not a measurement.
{"formula": "CuInSe2", "space_group": "I-42d", "property": "point defect", "of": {"defect": "Se vacancy"}, "method": {"name": "HSE06 supercell at one k-point, with the atoms relaxed from where r²SCAN left them after a search in PBEsol, and corrected for its size, with r²SCAN's changes of energy in a larger supercell of 128 atoms", "program": "VASP 6.6.1, with our DFT code for the band gap and the permittivities, and pydefect 0.10.1 for the correction", "known_error": "Seven anion vacancies' levels were 0.5 eV from measured ones on average; those tests had no larger supercell, no relaxation in the hybrid and no host whose gap r²SCAN closes."}, "notes": ["Charges from +2 to −2 were calculated, in a supercell of 48 atoms whose images lie 10.9 Å apart. There, at one mean-value k-point, away from Γ, VASP relaxed 13 defect structures with PBEsol, and then, with r²SCAN, the best at each charge that the defect held. A relaxation stops, often at its first step in the second functional, once it is predicted to gain under 4 meV more in the first or 8 meV in the second, and that gain is counted. One that runs out of steps may have up to 50 meV left. The size correction (after Kumagai and Oba) uses a static permittivity of 14.3 to 14.7 by axis, from our DFT code's perturbation theory with r²SCAN. That functional gives this crystal next to no gap, so the permittivity is a rough one, from a coarse k-mesh that avoids the points of high symmetry.", "The remaining notes are on the crystal's structure and ground state.", "r²SCAN puts Cu's and Ag's filled d levels too high, so such a compound's gap is typically 0.6 to 1.1 eV too narrow, and can close."], "caution": "Some of these results are doubtful; see the notes after them.", "values": {"host_band_gap_eV": 0.86}, "structure": {"cell": {"a": 5.803, "c": 11.67}, "sites": [["Cu", "4a", 0, 0, 0], ["In", "4b", 0, 0, 0.5], ["Se", "8d", 0.2205, 0.25, 0.125]], "relaxed_in": "r²SCAN", "starting_structure": "a measured one from the Crystallography Open Database"}, "ground_state": {"method": "r²SCAN", "program": "our DFT code", "energy_above_hull_meV_per_atom": 0, "magnetic_order": "none"}, "notes_on_the_results": {"notes": ["VASP then relaxed the perfect cell and five of the defect's structures in HSE06, on the same lattice. The perfect cell's atoms moved by up to 0.03 Å, which gained 0.13 eV, and the defect's structures were given the same moves beforehand. The valence-band top is the perfect cell's highest level, moved by r²SCAN's step from its k-point to the true top. The gap of 0.86 eV is HSE06's by our DFT code on r²SCAN's structure, plus the 0.11 eV by which relaxing widened it at the cell's k-point.", "With r²SCAN, VASP also relaxed the states that are stable or nearly so in a larger supercell, of 128 atoms whose images lie 16.4 Å apart, and corrected them likewise. That changed their energies by +0.02 eV at +2, −0.02 eV at +1 and −0.06 eV at 0. HSE06 wasn't run in that cell, and its energies at those charges are given the same changes.", "As the Fermi level rises through the gap, the defect's charge seems to go from +2 to 0. (+2/0) isn't settled: at a charge of +1, not every starting structure settled in the search for a distortion that traps its electron. Whatever that state's energy, the charges +2 and 0 cross 0.10 eV above the valence-band top and 0.77 eV below the conduction-band bottom. The charge of 0 may not be stable at all, since the state at a charge of +1 may lie lower. No negative state was found to be stable in the gap.", "Counting from the valence-band top, the study from r²SCAN's energies, in HSE06's gap of 0.75 eV on r²SCAN's structure, has no level in the gap.", "At a charge of +2, its 2 nearest Cu (at first 2.44 Å away) move about 0.6 Å outwards, and its 2 nearest In (at first 2.60 Å away) move about 0.75 Å outwards. At a charge of 0, its 2 nearest Cu (at first 2.44 Å away) move about 0.55 Å outwards, and its 2 nearest In (at first 2.60 Å away) move about 0.45 Å inwards.", "The defect's own relaxation in HSE06 gained 0.02 eV at +2, 0.10 eV at +1, 0.01 eV at 0, 0.01 eV at −1 and 0.02 eV at −2.", "Not every starting structure settled in the search for a distortion that traps an electron at a charge of +2, so a lower state at a charge of +1 may have been missed.", "These further numbers aren't settled. By HSE06's own states, at +2, +1, 0, −1 and −2, (+2/+1) lies 0.24 eV inside the conduction band.", "In r²SCAN the crystal's bands meet or nearly do, so its step to the valence-band top is rough."]}, "run_times": {"this_property": ["Our DFT code, r²SCAN single point (8 atoms, 75 k-points): 8 s on 4 vCPUs (AMD EPYC).", "Our DFT code, HSE06 single point with band energies, 2 runs (8 atoms, 75 k-points): 48 s (bands at 1 k-point) and 62 s (bands at 3 k-points) on 16 vCPUs (AMD EPYC).", "Our DFT code, HSE06 single point (8 atoms, 75 k-points): 34 s on 16 vCPUs (AMD EPYC).", "Our DFT code, r²SCAN single point with band energies (8 atoms, 5×5×5 k-mesh, bands at 4 k-points): 9 s on 4 vCPUs (AMD EPYC).", "Our DFT code, r²SCAN DFPT permittivity and Born charges with their ground state (8 atoms, 75 k-points): 13 min on 4 vCPUs (AMD EPYC).", "Our DFT code, r²SCAN DFPT Γ-point phonons with their ground state (8 atoms, 75 k-points): 11 min on 16 vCPUs (AMD EPYC).", "pydefect, finite-size charge corrections, 26 runs: 2 to 4 s each on 4 vCPUs, summing to 59 s.", "Its runs, timed or not, include those on the perfect crystal, and the semilocal search for the defect's structures."]}}